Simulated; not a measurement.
{"material": "amorphous Ca₀.₆Ga₀.₄O₁.₂ on monolayer MoS₂", "family": "amorphous insulators on monolayer channels", "design": {"channel": "MoS2", "host": "Ca", "guest": "Ga", "share": 0.4, "nitrogen": 0}, "what": "one periodic stack of amorphous Ca₀.₆Ga₀.₄O₁.₂ and monolayer MoS₂, with two interfaces", "formula": "Ca36Ga24Mo12H8O76S24", "method": "A stack is periodic, with one perfect trigonal prismatic sheet of 12 formula units between the two faces of a film of the insulator. The film was melted and quenched alone by the learned potential PET-MAD, with every mass set to 25 u, and four hydrogens on each face, which extra anions balance (two H₂O in an oxide). Restraints kept it within 21 Å, the anions apart, and each hydrogen on an anion near its face. That potential, with D3's dispersion, laid the sheet on the film and set the stack's height. Then r²SCAN+rVV10 relaxed its atoms for up to about eight steps at Γ, and r²SCAN at one other k-point lined up the sheet and the film's middle by the potentials at their atoms. The insulator's edges are medians over 6 cells of the glass alone, which PET-MAD quenched and r²SCAN relaxed. They are from PBE0 with 1/ε∞ of exact exchange, in one snapshot of PET-MAD's zero-point and 300 K vibrations. The sheet is cut from the 2H crystal, as r²SCAN+rVV10 relaxes that. Its edges are the free sheet's in HSE06, each moved as spin–orbit coupling moves r²SCAN's. The code is our DFT code, but for the crystal, the spin–orbit shifts and the glass's ε∞, which are VASP's.", "check_against_measurements": {"summary": "This method failed its check, against 20 barriers for holes by photoemission on MoS₂ and WS₂ of one or more layers. A change of insulator was 1.31 eV off (root mean square), where 0.5 was allowed and predicting no change gives 1.28. The values were 1.0 eV off, and the worst, one each of TiO₂ and ZnO, 2.5 eV. Three changes of channel on silica were 0.95 eV off, against 0.57. Six conduction edges by internal photoemission were from 0.4 eV too low to 1.4 eV too high. These figures are from before hydrogen was tethered to the anions in the melt. The channel's gap, which the barrier for electrons subtracts, is unchecked, as are the density, the permittivity and the bonds.", "properties": {}}, "caveats": ["The barriers rest on the dipoles of the film's faces, which the potential and the assumed amount of hydrogen set, and the standard errors leave that out. The potential feels no long-range field, and nothing keeps a film unpolarised. So a stack's barriers are for the film's middle, between faces whose own can differ by 2 eV. An insulator that is grown on a sheet may meet it quite differently, and its screening of the sheet's gap isn't included.", "A stack has a gap if r²SCAN gives it over 0.3 eV at its one k-point. The others are averaged in, and the mean is unsound if they are the majority.", "By our own rule, a cell is partly crystallised if its cations' strongest Bragg peak is over half a perfect crystal's. Glassy ones have 0.15 to 0.4 of it, and some lie between.", "The hybrid's gaps of these glasses can miss those of real films by about 2 eV either way. Silica's is 9.9 eV against a measured 8.9 (Afanas'ev and Stesmans, 2000).", "The quick quench leaves defects in some films, such as molecules of water, or silicon with under four anions."], "this_stack": {"electron_barrier_ev": 2.898, "hole_barrier_ev": 0.434, "r2scan_gap_at_one_k_point_ev": 0.643}, "mean_of_all_stacks": {"electron_barrier_ev": 2.631, "hole_barrier_ev": 0.701, "percent_with_a_gap": 100.0}, "partly_crystallised": false, "strongest_bragg_peak_of_the_cations": 0.236, "closest_pair_across_without_hydrogen": {"atoms": "S–O", "angstrom": 2.89}, "hydrogens_on_no_anion": 0, "oxygens_with_two_or_more_hydrogens": 0, "quench_ps": 15.0, "structure_from_learned_potential": {"lattice_angstrom": [[11.0, 0.0, 0.0], [-5.5, 9.526, 0.0], [0.0, 0.0, 26.627]], "sites_fractional": [["Mo", 0.1523, 0.6687, 0.0551], ["S", 0.8202, 0.3371, 0.9968], ["S", 0.8201, 0.3367, 0.1137], ["Mo", 0.3191, 0.004, 0.0562], ["S", 0.9865, 0.671, 0.9974], ["S", 0.9868, 0.6683, 0.114], ["Mo", 0.1526, 0.1695, 0.0563], ["S", 0.8205, 0.8392, 0.9985], ["S", 0.8173, 0.839, 0.1132], ["Mo", 0.3188, 0.5023, 0.0548], ["S", 0.9872, 0.1704, 0.9973], ["S", 0.9859, 0.1713, 0.1141], ["Mo", 0.4877, 0.837, 0.055], ["S", 0.1529, 0.5033, 0.9966], ["S", 0.1541, 0.5039, 0.1132], ["Mo", 0.487, 0.3367, 0.0555], ["S", 0.152, 0.0029, 0.9986], ["S", 0.1532, 0.004, 0.1154], ["Mo", 0.6522, 0.6689, 0.0552], ["S", 0.3189, 0.3348, 0.9972], ["S", 0.3202, 0.3378, 0.1139], ["Mo", 0.8193, 0.0061, 0.0557], ["S", 0.4858, 0.6687, 0.9968], ["S", 0.485, 0.6687, 0.1129], ["Mo", 0.6543, 0.1704, 0.0553], ["S", 0.3192, 0.8373, 0.9971], ["S", 0.3201, 0.8361, 0.1125], ["Mo", 0.8202, 0.5028, 0.0554], ["S", 0.4856, 0.1682, 0.9977], ["S", 0.488, 0.1712, 0.1139], ["Mo", 0.9868, 0.8369, 0.0567], ["S", 0.654, 0.5032, 0.9969], ["S", 0.6535, 0.5033, 0.1138], ["Mo", 0.9865, 0.3373, 0.0553], ["S", 0.6541, 0.0041, 0.9965], ["S", 0.6523, 0.004, 0.1138], ["O", 0.5885, 0.3214, 0.7665], ["O", 0.0273, 0.8844, 0.5668], ["O", 0.7712, 0.7183, 0.6214], ["O", 0.2411, 0.8115, 0.5948], ["O", 0.2062, 0.3887, 0.3288], ["Ga", 0.018, 0.8988, 0.86], ["O", 0.672, 0.0432, 0.8315], ["O", 0.9708, 0.1371, 0.4115], ["Ca", 0.8108, 0.3923, 0.7319], ["O", 0.3202, 0.6392, 0.5579], ["Ca", 0.0433, 0.2767, 0.6823], ["Ga", 0.1878, 0.5554, 0.61], ["Ca", 0.201, 0.3466, 0.2457], ["Ca", 0.0781, 0.4892, 0.3366], ["O", 0.3505, 0.2925, 0.6781], ["O", 0.2198, 0.6663, 0.8025], ["Ga", 0.5414, 0.8581, 0.2768], ["Ca", 0.9528, 0.8812, 0.7503], ["O", 0.4187, 0.0581, 0.822], ["Ca", 0.7521, 0.9352, 0.8774], ["Ga", 0.0351, 0.5269, 0.463], ["O", 0.1357, 0.1341, 0.6187], ["Ca", 0.5678, 0.7174, 0.623], ["O", 0.6015, 0.7542, 0.5298], ["O", 0.216, 0.4264, 0.7453], ["Ca", 0.1862, 0.0044, 0.439], ["Ca", 0.5189, 0.2421, 0.6517], ["Ga", 0.4039, 0.8331, 0.5644], ["Ca", 0.7562, 0.932, 0.3617], ["O", 0.7874, 0.5068, 0.5379], ["O", 0.4386, 0.4518, 0.2514], ["Ga", 0.7237, 0.4555, 0.4738], ["Ca", 0.1608, 0.8283, 0.3247], ["O", 0.067, 0.1114, 0.7219], ["O", 0.3482, 0.0651, 0.7082], ["Ca", 0.3987, 0.8965, 0.6835], ["O", 0.1116, 0.1584, 0.5096], ["O", 0.6388, 0.0211, 0.4198], ["Ga", 0.8072, 0.4195, 0.592], ["O", 0.566, 0.2915, 0.455], ["O", 0.8052, 0.0333, 0.505], ["Ca", 0.4332, 0.5477, 0.3249], ["Ca", 0.4112, 0.4192, 0.7503], ["O", 0.2853, 0.9143, 0.3952], ["O", 0.1164, 0.7062, 0.4881], ["O", 0.0094, 0.7709, 0.8132], ["Ga", 0.1395, 0.8208, 0.5404], ["Ga", 0.689, 0.0946, 0.6267], ["O", 0.8617, 0.4719, 0.4305], ["O", 0.6821, 0.2261, 0.5826], ["Ca", 0.3277, 0.7719, 0.4382], ["Ca", 0.8301, 0.228, 0.4291], ["O", 0.5043, 0.801, 0.212], ["O", 0.5135, 0.2328, 0.3429], ["Ca", 0.4947, 0.1474, 0.5224], ["O", 0.1087, 0.5265, 0.2441], ["O", 0.9763, 0.912, 0.3412], ["O", 0.4642, 0.4995, 0.5892], ["O", 0.7613, 0.8779, 0.7144], ["O", 0.8614, 0.1165, 0.6277], ["Ga", 0.7949, 0.2216, 0.283], ["O", 0.1096, 0.8098, 0.2445], ["O", 0.553, 0.4896, 0.3799], ["Ca", 0.0068, 0.9329, 0.2528], ["O", 0.7344, 0.446, 0.6526], ["Ca", 0.9287, 0.5901, 0.2457], ["O", 0.9546, 0.6174, 0.332], ["Ga", 0.4633, 0.2977, 0.3977], ["O", 0.8202, 0.7151, 0.2177], ["Ga", 0.5952, 0.7397, 0.7392], ["O", 0.2783, 0.2198, 0.4082], ["Ca", 0.0384, 0.692, 0.6601], ["O", 0.5271, 0.7539, 0.8741], ["O", 0.1935, 0.1463, 0.266], ["Ga", 0.2105, 0.5856, 0.7381], ["O", 0.5777, 0.7686, 0.4226], ["O", 0.8386, 0.7647, 0.8886], ["O", 0.8136, 0.6351, 0.734], ["O", 0.8644, 0.4669, 0.8219], ["O", 0.4995, 0.2795, 0.8859], ["O", 0.9524, 0.8775, 0.4594], ["O", 0.0354, 0.5776, 0.7307], ["Ca", 0.4317, 0.8579, 0.8251], ["O", 0.6718, 0.036, 0.3013], ["Ga", 0.184, 0.0819, 0.557], ["Ga", 0.3159, 0.3316, 0.6132], ["O", 0.1733, 0.3825, 0.6092], ["O", 0.5473, 0.593, 0.6942], ["Ca", 0.2966, 0.802, 0.2222], ["O", 0.3763, 0.214, 0.5785], ["Ca", 0.1807, 0.3486, 0.4424], ["Ca", 0.5929, 0.6576, 0.2209], ["Ga", 0.9523, 0.0396, 0.4697], ["Ca", 0.0686, 0.2218, 0.7918], ["O", 0.8632, 0.2919, 0.3464], ["Ca", 0.8953, 0.7231, 0.3954], ["Ca", 0.8091, 0.7369, 0.5331], ["O", 0.3989, 0.4947, 0.4723], ["O", 0.2602, 0.6542, 0.6703], ["O", 0.1791, 0.0093, 0.8935], ["Ca", 0.9208, 0.9442, 0.6399], ["Ga", 0.0331, 0.6177, 0.8004], ["Ga", 0.3283, 0.1368, 0.859], ["Ca", 0.7217, 0.0479, 0.7471], ["O", 0.2644, 0.999, 0.5146], ["Ca", 0.4983, 0.025, 0.3574], ["O", 0.9951, 0.4956, 0.6093], ["O", 0.6186, 0.1188, 0.6858], ["Ga", 0.4182, 0.1598, 0.7665], ["O", 0.4748, 0.9198, 0.505], ["O", 0.5367, 0.9105, 0.6146], ["O", 0.4341, 0.0464, 0.2266], ["O", 0.0775, 0.8962, 0.6806], ["O", 0.4859, 0.821, 0.7453], ["O", 0.7492, 0.3518, 0.2613], ["Ca", 0.7544, 0.5903, 0.8162], ["Ca", 0.7456, 0.4138, 0.3435], ["Ga", 0.6295, 0.907, 0.4771], ["Ca", 0.4325, 0.2367, 0.2612], ["Ca", 0.9817, 0.2321, 0.5574], ["Ga", 0.4412, 0.5771, 0.5328], ["Ca", 0.1198, 0.1585, 0.3443], ["O", 0.2975, 0.2154, 0.8011], ["Ga", 0.1977, 0.0926, 0.6839], ["O", 0.9041, 0.2548, 0.7474], ["Ga", 0.7175, 0.6002, 0.6756], ["O", 0.6223, 0.7586, 0.303], ["O", 0.1682, 0.5512, 0.4156], ["O", 0.5716, 0.6326, 0.7981], ["Ca", 0.6685, 0.242, 0.8399], ["Ga", 0.559, 0.5981, 0.4346], ["O", 0.0002, 0.3627, 0.4915], ["O", 0.9337, 0.2127, 0.2423], ["O", 0.3708, 0.8141, 0.3074], ["O", 0.9443, 0.9955, 0.8277], ["O", 0.7211, 0.6169, 0.4595], ["H", 0.5254, 0.0711, 0.2139], ["H", 0.8522, 0.7263, 0.1835], ["H", 0.0415, 0.4432, 0.2262], ["H", 0.8922, 0.174, 0.2102], ["H", 0.4959, 0.3086, 0.9196], ["H", 0.4787, 0.6874, 0.9005], ["H", 0.5439, 0.6697, 0.828], ["H", 0.8409, 0.7258, 0.9207]]}, "structure_after_r2scan": {"lattice_angstrom": [[11.0, 0.0, 0.0], [-5.5, 9.526, 0.0], [0.0, 0.0, 26.627]], "sites_fractional": [["Mo", 0.0428, 0.6131, 0.0545], ["S", 0.7074, 0.28, 0.996], ["S", 0.7081, 0.2798, 0.1139], ["Mo", 0.2084, 0.9485, 0.0555], ["S", 0.8752, 0.6137, 0.9967], ["S", 0.8763, 0.6115, 0.113], ["Mo", 0.0412, 0.1132, 0.0553], ["S", 0.7074, 0.7808, 0.997], ["S", 0.7078, 0.7821, 0.1138], ["Mo", 0.208, 0.447, 0.0549], ["S", 0.8747, 0.1129, 0.9962], ["S", 0.8737, 0.1139, 0.1137], ["Mo", 0.3762, 0.7815, 0.0549], ["S", 0.0418, 0.4466, 0.9958], ["S", 0.0411, 0.4463, 0.1135], ["Mo", 0.3744, 0.28, 0.0554], ["S", 0.0415, 0.9471, 0.997], ["S", 0.0418, 0.9479, 0.1146], ["Mo", 0.541, 0.6143, 0.0555], ["S", 0.208, 0.2794, 0.9965], ["S", 0.2078, 0.2809, 0.1142], ["Mo", 0.7065, 0.9474, 0.0552], ["S", 0.3753, 0.6141, 0.9964], ["S", 0.374, 0.614, 0.1141], ["Mo", 0.5405, 0.1138, 0.055], ["S", 0.2094, 0.7825, 0.9963], ["S", 0.2085, 0.7804, 0.1132], ["Mo", 0.7081, 0.4462, 0.0549], ["S", 0.3733, 0.1133, 0.9966], ["S", 0.3749, 0.1144, 0.1144], ["Mo", 0.8751, 0.7808, 0.0556], ["S", 0.5413, 0.4479, 0.9971], ["S", 0.5423, 0.447, 0.1141], ["Mo", 0.8744, 0.2806, 0.0546], ["S", 0.5413, 0.9479, 0.996], ["S", 0.5412, 0.9481, 0.1141], ["O", 0.6209, 0.3458, 0.7706], ["O", 0.0547, 0.8977, 0.5676], ["O", 0.7963, 0.7352, 0.6212], ["O", 0.2629, 0.8147, 0.5942], ["O", 0.2333, 0.4025, 0.3262], ["Ga", 0.045, 0.9099, 0.8623], ["O", 0.7015, 0.0568, 0.8319], ["O", 0.0002, 0.1502, 0.4115], ["Ca", 0.8373, 0.4001, 0.7308], ["O", 0.355, 0.6544, 0.56], ["Ca", 0.0733, 0.2901, 0.6826], ["Ga", 0.2162, 0.5738, 0.6106], ["Ca", 0.2268, 0.3589, 0.245], ["Ca", 0.1074, 0.5048, 0.3369], ["O", 0.3793, 0.3092, 0.6781], ["O", 0.2484, 0.6815, 0.8034], ["Ga", 0.5683, 0.8753, 0.2741], ["Ca", 0.9859, 0.8957, 0.7516], ["O", 0.4487, 0.0729, 0.8226], ["Ca", 0.7804, 0.9459, 0.8753], ["Ga", 0.0624, 0.5384, 0.4631], ["O", 0.1633, 0.1494, 0.6194], ["Ca", 0.5903, 0.7302, 0.6227], ["O", 0.6303, 0.7673, 0.5284], ["O", 0.2425, 0.4401, 0.7463], ["Ca", 0.2185, 0.0197, 0.4399], ["Ca", 0.5467, 0.2587, 0.6507], ["Ga", 0.4304, 0.8476, 0.564], ["Ca", 0.7799, 0.9416, 0.362], ["O", 0.8172, 0.5219, 0.5377], ["O", 0.4646, 0.4623, 0.25], ["Ga", 0.7526, 0.4695, 0.4737], ["Ca", 0.1873, 0.848, 0.3228], ["O", 0.0982, 0.126, 0.7232], ["O", 0.3815, 0.0864, 0.7103], ["Ca", 0.4249, 0.9134, 0.6847], ["O", 0.1407, 0.1724, 0.5101], ["O", 0.6685, 0.0327, 0.4185], ["Ga", 0.8355, 0.4347, 0.5922], ["O", 0.5945, 0.3049, 0.4546], ["O", 0.8326, 0.0457, 0.5045], ["Ca", 0.46, 0.558, 0.3253], ["Ca", 0.4368, 0.4349, 0.7501], ["O", 0.3102, 0.9232, 0.3943], ["O", 0.1421, 0.7185, 0.4873], ["O", 0.0298, 0.778, 0.8161], ["Ga", 0.1642, 0.8314, 0.5404], ["Ga", 0.7166, 0.1099, 0.6272], ["O", 0.8903, 0.486, 0.4298], ["O", 0.7102, 0.2412, 0.5828], ["Ca", 0.354, 0.782, 0.4385], ["Ca", 0.8588, 0.2399, 0.429], ["O", 0.531, 0.8152, 0.2087], ["O", 0.54, 0.2445, 0.3421], ["Ca", 0.524, 0.1616, 0.5227], ["O", 0.1376, 0.5452, 0.2404], ["O", 0.0048, 0.9244, 0.34], ["O", 0.4949, 0.512, 0.5891], ["O", 0.7939, 0.8937, 0.7172], ["O", 0.8882, 0.1294, 0.6286], ["Ga", 0.8234, 0.2378, 0.2827], ["O", 0.1333, 0.8257, 0.2415], ["O", 0.5818, 0.502, 0.3793], ["Ca", 0.0293, 0.9483, 0.2531], ["O", 0.761, 0.4614, 0.6524], ["Ca", 0.9536, 0.6048, 0.2462], ["O", 0.9855, 0.6321, 0.331], ["Ga", 0.4919, 0.3108, 0.3974], ["O", 0.8451, 0.7343, 0.2165], ["Ga", 0.6248, 0.7563, 0.7397], ["O", 0.3066, 0.2332, 0.4072], ["Ca", 0.0619, 0.7032, 0.6625], ["O", 0.5532, 0.7693, 0.8775], ["O", 0.22, 0.1587, 0.2648], ["Ga", 0.2356, 0.5987, 0.739], ["O", 0.5997, 0.7778, 0.4215], ["O", 0.869, 0.7904, 0.8947], ["O", 0.847, 0.6526, 0.7318], ["O", 0.892, 0.4769, 0.8241], ["O", 0.5261, 0.2754, 0.8925], ["O", 0.9846, 0.8926, 0.4598], ["O", 0.0595, 0.5873, 0.733], ["Ca", 0.4606, 0.8721, 0.8254], ["O", 0.6987, 0.0515, 0.299], ["Ga", 0.2114, 0.0939, 0.558], ["Ga", 0.3429, 0.346, 0.6129], ["O", 0.2025, 0.4002, 0.6098], ["O", 0.5757, 0.6096, 0.6948], ["Ca", 0.3212, 0.8181, 0.2195], ["O", 0.4037, 0.2259, 0.5791], ["Ca", 0.2092, 0.3595, 0.4446], ["Ca", 0.6173, 0.6704, 0.2216], ["Ga", 0.9815, 0.0531, 0.4702], ["Ca", 0.0967, 0.235, 0.7923], ["O", 0.8925, 0.3079, 0.3458], ["Ca", 0.9322, 0.7367, 0.3978], ["Ca", 0.8369, 0.7519, 0.5332], ["O", 0.4285, 0.5046, 0.4724], ["O", 0.2856, 0.6706, 0.6721], ["O", 0.2063, 0.0195, 0.8968], ["Ca", 0.9501, 0.9584, 0.641], ["Ga", 0.0597, 0.6285, 0.8025], ["Ga", 0.3556, 0.1455, 0.8611], ["Ca", 0.7504, 0.0623, 0.7469], ["O", 0.2928, 0.0102, 0.5158], ["Ca", 0.5252, 0.0375, 0.3579], ["O", 0.0215, 0.5081, 0.611], ["O", 0.6504, 0.1395, 0.6867], ["Ga", 0.4509, 0.1813, 0.7685], ["O", 0.502, 0.9329, 0.5043], ["O", 0.5618, 0.9271, 0.615], ["O", 0.4592, 0.0666, 0.2149], ["O", 0.1118, 0.9124, 0.6814], ["O", 0.5168, 0.839, 0.7455], ["O", 0.7758, 0.3668, 0.2609], ["Ca", 0.7745, 0.5909, 0.8107], ["Ca", 0.774, 0.4289, 0.3444], ["Ga", 0.6566, 0.9185, 0.4768], ["Ca", 0.4593, 0.2491, 0.2602], ["Ca", 0.0096, 0.2457, 0.5583], ["Ga", 0.4713, 0.5896, 0.5326], ["Ca", 0.1463, 0.1727, 0.3445], ["O", 0.33, 0.2335, 0.8047], ["Ga", 0.2293, 0.1092, 0.6847], ["O", 0.9336, 0.2681, 0.7484], ["Ga", 0.7446, 0.6158, 0.6747], ["O", 0.6428, 0.7711, 0.3011], ["O", 0.1961, 0.5611, 0.4157], ["O", 0.6002, 0.6492, 0.799], ["Ca", 0.6988, 0.2548, 0.8416], ["Ga", 0.5876, 0.6104, 0.4344], ["O", 0.0265, 0.3744, 0.4919], ["O", 0.9619, 0.2293, 0.2409], ["O", 0.3982, 0.8397, 0.3023], ["O", 0.9771, 0.0106, 0.8292], ["O", 0.7509, 0.6313, 0.4588], ["H", 0.5559, 0.0919, 0.2099], ["H", 0.8865, 0.7501, 0.1836], ["H", 0.0694, 0.4587, 0.2243], ["H", 0.9157, 0.1831, 0.21], ["H", 0.5224, 0.3368, 0.9174], ["H", 0.5057, 0.696, 0.9018], ["H", 0.5724, 0.6848, 0.829], ["H", 0.8705, 0.7363, 0.9228]]}, "definitions": "The barrier for holes is the channel's valence edge less the insulator's, and that for electrons is the insulator's conduction edge less the channel's. By our own rule, the glass's valence edge passes over one filled level for every 20 anions, which in oxides usually puts it 0.2 to 0.7 eV under the highest, and with nitrogen can put it further. Its conduction edge passes over up to as many empty levels that are spread over fewer than ten atoms.", "run_times": ["r²SCAN and HSE06 on the channel in our DFT code, 2 runs (3 to 12 atoms): 8 to 30 s each on 16 vCPUs (AMD EPYC, Intel Xeon).", "melt, quench and vibrations of the glass with PET-MAD, 6 runs (121 atoms): 2,902 to 3,726 s each on 4 vCPUs (AMD EPYC).", "r²SCAN relaxation of the glass in our DFT code, 6 runs (121 atoms): 150 to 550 s each on 16 vCPUs (AMD EPYC, Intel Xeon).", "levels of the glass in our DFT code, once with HSE06 and twice with dielectric-dependent PBE0, 6 runs (121 atoms): 398 to 678 s each on 16 vCPUs (AMD EPYC, Intel Xeon).", "melt and quench of the film with PET-MAD, 16 runs (144 atoms): 1,840 to 4,546 s each on 4 vCPUs (AMD EPYC).", "relaxation of the sheet on the film with PET-MAD and D3, 16 runs (180 atoms): 439 to 1,030 s each on 4 vCPUs (AMD EPYC).", "r²SCAN+rVV10 relaxation of the stack in our DFT code, 16 runs (180 atoms): 79 to 200 s each on 16 vCPUs (AMD EPYC, Intel Xeon)."]}